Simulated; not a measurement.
{"formula": "AgMnF4", "space_group": "P2_1/c", "property": "lattice thermal conductivity", "of": {"temperature_K": 300}, "method": {"name": "the phonons' Boltzmann equation with three-phonon, four-phonon and isotope scattering but none by spins, and wave-like tunnelling between branches, on forces from r²SCAN+U", "program": "The DFT code, phono3py 4.13 and FourPhonon 1.3, with our own scripts for the force constants", "known_error": "In our tests near 300 K, some in PBEsol, crystals that were too anharmonic for this method or had imaginary modes came out at 0.3 to 4 times the measured value."}, "notes": ["The crystal is taken as perfectly ordered, and any mixing of its elements on one kind of site, as in a solid solution, would usually lower the conductivity, and greatly if their masses differ widely.", "The forces are those of the ferromagnetic state that was calculated, at 0 K. Heat that the spins carry is left out, and so is their scattering of phonons. That scattering would lower the lattice's part, above all where the spins are disordered. In our test at 300 K, MnF₂, MnO and MnTe, and NiO and Fe₂O₃ with a U, came out at 0.7 to 1.4 times their measured conductivities, but Cr₂O₃ at 3.4 times.", "Wavevectors q are in the reciprocal axes of the conventional cell.", "The remaining notes are on the crystal's structure and ground state.", "In our tests on five chlorides and bromides, the gap in r²SCAN with a U was up to 1.5 eV too narrow. We have tested no fluoride, whose gap may be several eV too narrow.", "r²SCAN+U can choose the wrong magnetic order, or give one to a crystal that really has none."], "caution": "Some of these results are doubtful; see the notes after them.", "values": {"conductivity_W_per_m_K": null}, "structure": {"cell": {"a": 5.61, "b": 5.257, "c": 5.319, "beta": 95.07}, "sites": [["Ag", "2a", 0, 0, 0], ["Mn", "2d", 0.5, 0, 0.5], ["F", "4e", 0.2012, 0.1307, 0.4064], ["F", "4e", 0.3809, 0.8303, 0.7744]], "relaxed_in": "r²SCAN+U (U = 1.7 eV on Mn)", "starting_structure": "a calculated one, made by putting other elements into a structure from the Materials Project or the Crystallography Open Database and relaxing it with the learned potential PET-OMat"}, "ground_state": {"method": "r²SCAN+U", "program": "dft", "energy_above_hull_meV_per_atom": 0, "magnetic_order": "ferromagnetic", "kind_of_order_is_decided_in_this_method": false}, "notes_on_the_results": {"notes": ["The conductivity isn't settled, since at 300 K the calculated widths of its phonons are on average 14.8% of their frequencies, and we trust this perturbation theory only up to 8%. Without four-phonon scattering, whose calculated rates are unsure once they are so high, the mean width would be 7.1%. The fitted force constants give no imaginary phonon.", "The solution itself came to 0.77 W/(m K), as a mean over directions. That and the figures below may be far off, and count as no values. In our tests, crystals that were too anharmonic mostly came out at 0.4 to 0.9 times their measured conductivities, but CuI at 4 times. The force constants were fitted to the forces in 118 randomly displaced supercells, with Born charges found by perturbation theory with PBEsol+U, on the crystal as relaxed in that, with a U of 3.9 eV on Mn.", "By direction, the solution came to 0.65 W/(m K) along a, 0.83 along b and 0.82 along c, and its principal values are 0.62, 0.83 and 0.86. The lowest lies 20° from a.", "The heat capacity is 2.76 MJ/(m³ K). In displacements as large as classical thermal motion's, the cubic forces are 21% of the harmonic ones. The strongest bonds set that figure, which says little of a loosely held atom. Over all the modes, most of which carry little heat, the phonons' widths are on average 14.8% of their frequencies, and would be 7.1% without four-phonon scattering. Four-phonon collisions make 37% of the scattering of those that carry the heat.", "Half of the heat is carried by phonons below 116 cm⁻¹, and nine tenths below 581, in a spectrum that reaches 639 and whose widest gap runs from 310 to 371. Half is carried by free paths of over 0.59 nm, in modes that hold 9.0% of the heat capacity. Half is carried by phonons that are faster than 1.4 km/s, and half by those that live longer than 0.44 ps. These medians follow whichever modes still carry the heat, so more scattering can raise them.", "By frequency, in steps of 100 cm⁻¹ from zero, the shares of the heat are 44, 23, 13, 2, 3, 8 and 7%. By branch, counted from the lowest at each wavevector, the first 6 carry 9, 6, 6, 5, 5 and 5%, and the other 30 together 65%.", "These are the 8 modes with the largest shares of the heat on this mesh of 729 wavevectors, each with its number of equivalent wavevectors, its frequency, speed and lifetime, and their joint share: branch 1 at q = (1/9, 0, −1/9), ×2, 17 cm⁻¹, 2.6 km/s, 11 ps, 2.4%; branch 3 at q = (0, 0, 1/9), ×2, 29 cm⁻¹, 4.3 km/s, 2.2 ps, 1.5%; branch 2 at q = (0, 1/9, 0), ×2, 20 cm⁻¹, 2.6 km/s, 5.5 ps, 1.5%; branch 1 at q = (0, 1/9, 1/9), ×4, 16 cm⁻¹, 2.1 km/s, 4.9 ps, 1.4%; branch 1 at q = (1/9, 0, 0), ×2, 12 cm⁻¹, 2.4 km/s, 6.1 ps, 1.2%; branch 2 at q = (1/9, 0, 0), ×2, 16 cm⁻¹, 2.3 km/s, 5.3 ps, 1.0%; branch 1 at q = (1/9, 1/9, 0), ×4, 17 cm⁻¹, 1.5 km/s, 5.3 ps, 0.8%; branch 1 at q = (0, 0, 1/9), ×2, 11 cm⁻¹, 1.9 km/s, 5.4 ps, 0.8%. The modes nearest Γ also stand for the longer waves that the mesh misses, so their shares, and those of the lowest frequencies, depend on the mesh. The four-phonon rates are sampled at random, so the lifetime and share of a mode that is scattered mostly that way can be far off.", "It would be 45% higher without four-phonon scattering, the same with one isotope of each element, and the same by relaxation times. Tunnelling between modes gives 53% of it, or 0.41 W/(m K), which is left out of the shares of the heat above. Our own correction for the longest sound waves, which phono3py's mesh samples poorly, gives 3% of the conductivity. In grains of 100 nm, whose walls scatter every phonon, it is 0.76 W/(m K), or 99% as much. That includes 0.41 W/(m K) of tunnelling, which was calculated again with the walls' scattering added to the modes' widths. Of the heat in those grains, tunnelling aside, half is carried below 119 cm⁻¹ and nine tenths below 582, and the lowest three branches carry 19%. With tunnelling, the conductivity within such a grain is 0.64 W/(m K) along a, 0.82 along b and 0.80 along c. Tunnelling isn't calculated again for the mean values without four-phonon scattering and with one isotope of each element, but is held at 0.41 W/(m K).", "By the fitted force constants, the lowest optical mode at Γ is 32 cm⁻¹, with 86% of its kinetic energy on Ag; and the lowest mode of the waves that double the cell, at q = (1/2, 1/2, 1/2), is 25 cm⁻¹, with 92% of its kinetic energy on Ag. Under 40 cm⁻¹ the fit can be off by tens of cm⁻¹, and can hide a weak instability. A mode can be low because its atoms are heavy, so these shares needn't show which atom is held most loosely.", "At 300 K its phonons are strongly damped. Heat then also shifts their frequencies, which is left out, and can change the value by a third or more.", "A separate calculation of its harmonic spectrum, by frozen waves, found no imaginary mode at its own wavevectors.", "The remaining notes are on the crystal's structure and ground state.", "The crystal's relaxation moved far from the starting structure.", "The magnetic order is undecided, since the lowest states are too close to rank with confidence.", "The gap depends on the order: in r²SCAN+U and on the same k-points, another state, with opposed spins and no net moment, has a gap that is 0.19 eV wider."]}, "run_times": {"this_property": ["Drawing of randomly displaced supercells: 1 s on 4 vCPUs (AMD EPYC).", "r²SCAN+U single point, 122 runs (spin-polarised): from 14 s (36 atoms, 9 k-points) to 61 s (60 atoms, 24 k-points) on 16 vCPUs (AMD EPYC), summing to 57 min.", "PBEsol+U single point, 6 runs (12 atoms, spin-polarised): from 7 s (36 k-points, light settings) to 29 s (256 k-points) on 4 vCPUs (AMD EPYC), summing to 90 s.", "PBEsol+U search for the lowest filling of the orbitals, 2 runs (12 atoms, 3×3×3 k-mesh, spin-polarised, light settings): 6 s each on 4 vCPUs (AMD EPYC).", "PBEsol+U relaxation (12 atoms, 120 k-points, spin-polarised, 7 steps): 19 s on 16 vCPUs (AMD EPYC).", "PBEsol+U single point with band energies, 3 runs (12 atoms, 250 k-points, spin-polarised): from 8 s (bands at 27 k-points) to 15 s (bands at 242 k-points) on 16 vCPUs (AMD EPYC), summing to 35 s.", "PBEsol+U DFPT permittivity and Born charges with their ground state (12 atoms, 150 k-points, further k-points of its own for the field's response, spin-polarised): 52 s on 16 vCPUs (AMD EPYC).", "phono3py and FourPhonon, phonon Boltzmann transport with three-phonon scattering and randomly sampled four-phonon processes, after a fit of force constants to given forces (12 atoms, 729 three-phonon q-points): 6.7 min on 16 vCPUs (AMD EPYC).", "Together these used 18 vCPU-hours."]}}